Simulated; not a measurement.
{"formula": "CaAgScS3", "space_group": "P2_1/m", "property": "point defect", "of": {"defect": "Sr on Ag's site"}, "method": {"name": "r²SCAN supercell at one k-point, searched from several starting structures in PBEsol, corrected for its size, and set against HSE06's band edges", "program": "VASP 6.6.1, with our DFT code for the band edges and the permittivity, and pydefect 0.10.1 for the correction"}, "notes": ["Charges from +1 to −1 were calculated, in a supercell of 48 atoms whose images lie 10.0 Å apart. There, at one mean-value k-point, away from Γ, VASP relaxed eleven defect structures with PBEsol, and then, with r²SCAN, the best at each charge that the defect held. A relaxation stops, often at its first step in the second functional, once it is predicted to gain under 4 meV more in the first or 8 meV in the second, and that gain is counted. One that runs out of steps may have up to 50 meV left. The size correction (after Kumagai and Oba) uses a static permittivity of 16 to 30 by axis.", "Only the nearest neighbours are listed, so longer bonds may be left out.", "The remaining notes are on the crystal's structure and ground state.", "r²SCAN puts Cu's and Ag's filled d levels too high, so such a compound's gap is typically 0.6 to 1.1 eV too narrow, and can close."], "caution": "Some of these results are doubtful; see the notes after them.", "values": {"host_band_gap_eV": 1.56, "stable_charges": [1, 0], "transition_levels": [{"charges": "+1/0", "above_valence_band_eV": 1.54, "below_conduction_band_eV": 0.02, "kind": "shallow donor"}], "formation_energy_with_fermi_level_at_valence_band_top_eV": {"+1": 2.18, "0": 3.72}, "formation_energy_with_fermi_level_in_mid_gap_eV": 2.96, "growth_for_these_energies": {"favours_the_defect": "most", "chemical_potentials_from_elements_at_0_K_eV": {"Sr": -4.77, "Ag": 0.0}, "in_equilibrium_with": ["the phases into which the crystal would decompose, in its place", "elemental Ag", "solid AgScS₂ from the Materials Project", "solid SrSc₂S₄ from the Materials Project"]}}, "structure": {"cell": {"a": 7.275, "b": 3.821, "c": 9.247, "beta": 106.5}, "sites": [["Ag", "2e", 0.112, 0.25, 0.0909], ["Ca", "2e", 0.26, 0.25, 0.7899], ["Sc", "2e", 0.6886, 0.25, 0.6536], ["S", "2e", 0.0659, 0.25, 0.3445], ["S", "2e", 0.567, 0.25, 0.3654], ["S", "2e", 0.6905, 0.25, 0.9583]], "relaxed_in": "r²SCAN", "starting_structure": "a calculated one from the Open Quantum Materials Database"}, "ground_state": {"method": "r²SCAN", "program": "our DFT code", "energy_above_hull_meV_per_atom": 80, "magnetic_order": "none"}, "notes_on_the_results": {"notes": ["Aligned by the mean electrostatic potential, HSE06's valence-band top lies 0.38 eV below r²SCAN's, and its conduction-band bottom 0.25 eV above r²SCAN's, whose gap is 0.93 eV with the supercell's settings. Unless it is said below, a deep level stays put while those edges move, so its depth changes by that edge's shift.", "The level (+1/0) is shallow: no deeper state of its electron was found by a search that began in PBEsol, and a hydrogen-like model with a calculated band mass of 0.58 free-electron masses binds it by roughly 0.018 eV.", "At a charge of +1, it has 6 S at 2.76 to 3.30 Å, 2 Ag at 2.98 Å and 1 Ca at 3.17 Å, where Ag had 4 S at 2.46 to 2.96 Å, 2 Ag at 2.75 Å and 1 Ca at 3.26 Å, and lies 0.7 Å off the site, and 2 Ag atoms have moved 1.3 Å off their sites.", "These energies put the crystal 80 meV per atom above its competing phases of other formulas, so it is taken as level with them, which narrows the chemical potentials' range or fixes them.", "At a charge of −1 the extra electrons spread widely from each of the search's usual starting structures that settled in PBEsol, whose conduction band lies too low. So four distorted starting structures were relaxed again at a k-point where that band lies 0.39 eV higher. None gave a settled structure with those electrons localised in the gap. A DX centre isn't ruled out.", "No growth is in equilibrium with so unstable a crystal. Its own atoms' chemical potentials are on average 0.08 eV higher than those that are used, and one element's may be many times that, which would shift the formation energies, but not the levels."], "on_the_method": {"known_error": "Twenty donors' levels were 0.15 eV from measured ones on average, but the seven deeper than 0.1 eV were 0.4 off and the worst 1.4; formation energies were 0.5 eV off for Schottky and Frenkel pairs, nearly all in halides, and a like calculation of neutral oxygen vacancies was 0.8 eV off."}}, "run_times": {"this_property": ["Our DFT code, r²SCAN single point (12 atoms, 36 k-points): 8 s on 4 vCPUs (AMD EPYC).", "Our DFT code, HSE06 single point with band energies (12 atoms, 70 k-points, bands at 2 k-points): 2.1 min on 16 vCPUs (AMD EPYC).", "Our DFT code, r²SCAN single point with band energies (12 atoms, 80 k-points, bands at 4 k-points): 8 s on 4 vCPUs (AMD EPYC).", "Our DFT code, r²SCAN DFPT Γ-point phonons, permittivity and Born charges with their ground state (12 atoms, 96 k-points, further k-points of its own for the field's response): 1.7 min on 16 vCPUs (AMD EPYC).", "pydefect, finite-size charge corrections, 9 runs: 2 to 3 s each on 4 vCPUs (AMD EPYC), summing to 26 s.", "Its runs, timed or not, include those on the perfect crystal, and any on an element, but not those behind its hull of competing phases."]}}